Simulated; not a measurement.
{"formula": "Hf2NiN", "space_group": "Cmcm", "property": "electric field gradients and quadrupole couplings", "method": {"name": "r²SCAN", "program": "our DFT code", "known_error": "In our tests on 74 crystals, 83 quadrupole couplings of various elements lay typically 10% from the measured ones, and within 25% four times in five, though small ones can be far off."}, "notes": ["The gradients are for atoms at rest. Vzz is the tensor's principal value of largest size. A coupling is the size of eQVzz/h, for the isotope's tabulated quadrupole moment Q (Stone, IAEA, INDC(NDS)-0833, 2021). A site's number counts its element's sites in the structure's order.", "Spin–orbit coupling is left out, which can move the gradients at and beside Hf. In our tests it moved some heavy elements' by next to nothing, and Bi's in Bi₂Se₃ by over half.", "The gradient at Ni is less sure than the known error says. In our repeats of gradients over 0.3 × 10²¹ V/m² that passed our other checks, our DFT code's and VASP's sizes differed by over a quarter at 17 of 48 sites of Ni and 12 of 44 of Ir, against 4% of all others."], "caution": "Some of these results are doubtful; see the notes after them.", "structure": {"cell": {"a": 3.314, "b": 19.733, "c": 3.39}, "sites": [["Hf", "4c", 0, 0.0831, 0.25], ["Hf", "4c", 0, 0.3052, 0.25], ["Ni", "4c", 0, 0.4573, 0.25], ["N", "4c", 0, 0.1949, 0.25]], "relaxed_in": "r²SCAN", "starting_structure": "a calculated one from the Alexandria database"}, "values": {"sites": {"Hf1": {"Vzz_1e21_V_per_m2": 3.16, "asymmetry": 0.72, "isotope": "177Hf", "quadrupole_coupling_size_MHz": 257, "highest_NQR_line_MHz": 52.1}, "Hf2": {"Vzz_1e21_V_per_m2": -27.8, "asymmetry": 0.02, "isotope": "177Hf", "quadrupole_coupling_size_MHz": 2269, "highest_NQR_line_MHz": 486}, "Ni": {"Vzz_1e21_V_per_m2": -8.49, "asymmetry": 0.67, "isotope": "61Ni", "quadrupole_coupling_size_MHz": 33.2, "highest_NQR_line_MHz": 17.8}, "N": {"Vzz_1e21_V_per_m2": -2.55, "asymmetry": 0.12, "Vzz_axis": "along b (towards a neighbouring Hf)", "isotope": "14N", "quadrupole_coupling_size_MHz": 1.26, "highest_NQR_line_MHz": 0.986}}}, "ground_state": {"method": "r²SCAN", "program": "our DFT code", "energy_above_hull_meV_per_atom": 74, "magnetic_order": "none"}, "notes_on_the_results": {"notes": ["By Löwdin's projections, N's p orbital along the axis of Vzz holds 1.45 electrons, and the two across it 1.39 each on average. These counts move charge from anions to cations, so they compare only between sites with like neighbours, and to about 0.03 electron. In our tests an imbalance of under 0.2 electron followed the gradient poorly.", "At Hf1, Hf2 and Ni, a coarser mesh of k-points may change the gradient by up to a quarter, or by 0.04 × 10²¹ V/m² where it is small."]}, "run_times": {"this_property": ["Our DFT code, r²SCAN single point with electric field gradients, 2 runs (8 atoms): 28 s (1,760 k-points) and 42 s (3,500 k-points) on 16 vCPUs (Intel Xeon).", "Our DFT code, r²SCAN single point (8 atoms, 810 k-points): 1.8 min on 4 vCPUs (Intel Xeon).", "Together these used 26 vCPU-minutes."]}}